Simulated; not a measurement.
{"formula": "MgCoMnO4", "space_group": "P2/m", "property": "Bader charges", "method": {"name": "r²SCAN+U (U = 2.3 eV on Co and 1.7 eV on Mn), with Bader's analysis of the density", "program": "our DFT code", "known_error": "In our tests on over 100 crystals, our DFT code's and VASP's mean charges of an element differed by 0.01 e in the median, and by about 0.3 e at most, in perchlorates, where our DFT code's match a calculation with all the electrons."}, "notes": ["Sites are numbered by element in the order of the structure's list, and are given only where an element's atoms differ by 0.05 e or more.", "A Bader charge is not an oxidation state: in a salt it's usually smaller, and in an alloy it also counts how the atoms share the space.", "Our own script averages the atoms' charges, and gives any maximum of the density on a bond between two like atoms of a non-metal or metalloid to those atoms.", "The remaining notes are on the crystal's structure and ground state.", "In our tests on oxides, the gap in r²SCAN with a U missed measured ones by 0.5 eV on average, and was about as often too wide as too narrow.", "r²SCAN+U can choose the wrong magnetic order, or give one to a crystal that really has none."], "caution": "The crystal's structure or ground state is in some doubt; see the notes after the results.", "values": {"mean_charges_e": {"Mg": 1.76, "Co": 1.4, "Mn": 1.96, "O": -1.28}, "charges_of_unlike_sites_e": {"O1": -1.19, "O2": -1.37}, "mean_basin_volumes_Å3": {"Mg": 4.6, "Co": 9.3, "Mn": 6.6, "O": 13.2}}, "structure": {"cell": {"a": 5.175, "b": 2.913, "c": 5.134, "beta": 108.88}, "sites": [["Mg", "1a", 0, 0, 0], ["Co", "1g", 0.5, 0, 0.5], ["Mn", "1f", 0, 0.5, 0.5], ["O", "2m", 0.2075, 0, 0.71], ["O", "2n", 0.2221, 0.5, 0.2692]], "relaxed_in": "r²SCAN+U (U = 2.3 eV on Co and 1.7 eV on Mn)", "starting_structure": "a calculated one from the Materials Project"}, "ground_state": {"method": "r²SCAN+U", "program": "our DFT code", "energy_above_hull_meV_per_atom": 30, "magnetic_order": "antiferromagnetic"}, "notes_on_the_results": {"notes": ["The remaining notes are on the crystal's structure and ground state.", "In rougher runs, whose k-points may differ, another magnetic order lies only 0.5 meV per Co or Mn atom above the one that is given, and has a gap in r²SCAN+U that is about 0.3 eV narrower."]}, "run_times": {"this_property": ["Our DFT code, r²SCAN+U single point with Bader charges (14 atoms, 252 k-points, spin-polarised): 35 s on 16 vCPUs (AMD EPYC)."]}}